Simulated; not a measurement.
{"material": "amorphous Hf₅₃Mg₄₇ oxide", "nominal_atomic_percent": {"Hf": 20.95, "Mg": 18.58, "O": 60.47}, "how_its_cells_were_made": "The learned potential PET-MAD-S 1.6 cooled 6 melts of about 100 atoms (starting temperature 3900 to 4500 K) at 88 to 890 K/ps, with its pressure corrected to DFT's, to 45% of their starting temperature, and then to 300 K in a few ps. VASP, in r²SCAN+rVV10 without spin, then relaxed each glass's atoms and volume at 0 K. Springs kept the hot anions from pairing. So fast a quench leaves more disorder than a real glass has, and the composition may really crystallise or unmix.", "cell": "Number 1 of 6. One cell's values scatter about the glass's.", "atoms_in_the_cell": {"Hf": 21, "Mg": 19, "O": 61}, "structure": {"method": "A learned potential's quench, last relaxed in r²SCAN+rVV10 by our DFT code.", "cubic_cell_side_angstrom": 10.531, "positions_angstrom": {"Hf": [[3.67, 1.51, 1.77], [3.48, 5.67, 7.29], [7.93, 9.62, 0.45], [8.59, 4.55, 3.33], [9.76, 1.33, 2.59], [6.29, 6.28, 1.74], [0.59, 4.01, 7.55], [1.36, 3.89, 2.09], [9.9, 9.91, 8.67], [10.13, 1.78, 5.55], [1.6, 9.1, 1.66], [4.95, 0.03, 5.37], [5.34, 2.72, 6.98], [0.74, 6.14, 4.3], [5.33, 0.33, 9.41], [4.78, 9.24, 2.29], [6.12, 7.96, 8.04], [3.69, 3.84, 10.15], [5.65, 6.29, 4.87], [8.34, 2.37, 8.44], [6.75, 1.99, 3.9]], "Mg": [[1.44, 6.08, 9.96], [7.81, 10.34, 5.97], [8.17, 4.77, 6.35], [9.6, 7.02, 1.4], [9.17, 6.88, 9.07], [8.72, 7.36, 5.99], [6.5, 3.17, 1.0], [10.41, 9.17, 4.32], [7.52, 8.89, 3.39], [3.98, 3.83, 4.02], [0.74, 7.08, 7.15], [0.6, 1.61, 10.35], [9.29, 4.17, 0.16], [2.84, 8.4, 5.05], [2.39, 0.65, 7.49], [2.43, 1.24, 4.65], [6.37, 4.97, 9.08], [3.31, 6.43, 2.13], [3.56, 7.83, 9.72]], "O": [[5.97, 10.28, 0.88], [5.36, 4.79, 0.39], [4.55, 4.03, 8.35], [3.33, 10.16, 0.97], [0.65, 0.35, 1.43], [9.92, 5.61, 7.69], [1.6, 5.35, 6.18], [8.64, 8.9, 4.93], [6.99, 6.57, 6.42], [2.93, 8.26, 3.02], [9.67, 8.22, 7.56], [2.17, 4.47, 8.77], [1.12, 0.18, 8.88], [7.03, 3.8, 7.53], [4.8, 2.09, 0.07], [2.3, 5.2, 3.49], [4.15, 1.29, 7.92], [9.37, 3.23, 6.69], [4.05, 7.12, 5.88], [9.58, 8.6, 10.28], [4.29, 2.07, 5.23], [2.99, 10.16, 5.88], [10.34, 2.87, 1.27], [10.29, 3.01, 9.12], [9.45, 5.69, 5.02], [7.67, 3.43, 9.97], [6.58, 1.45, 8.4], [6.12, 9.29, 6.41], [4.76, 6.54, 8.58], [1.98, 7.71, 0.4], [6.5, 1.32, 5.89], [7.62, 7.9, 1.56], [4.73, 7.53, 1.06], [0.57, 0.47, 4.2], [6.18, 10.46, 3.69], [8.61, 10.28, 2.22], [2.52, 2.59, 3.13], [2.33, 2.55, 0.56], [1.4, 2.17, 6.45], [4.68, 4.61, 5.81], [9.24, 0.61, 7.13], [7.07, 9.48, 9.09], [7.24, 3.8, 4.7], [4.89, 5.47, 3.08], [3.74, 0.18, 3.42], [10.39, 5.37, 2.56], [7.36, 6.21, 3.59], [8.96, 0.71, 9.92], [0.21, 8.0, 2.76], [2.53, 5.08, 0.85], [7.88, 5.01, 1.47], [4.54, 9.16, 8.77], [10.26, 3.08, 3.91], [8.57, 1.11, 4.45], [0.98, 7.87, 5.34], [10.13, 5.88, 10.44], [7.97, 2.58, 2.39], [7.28, 6.72, 9.19], [2.22, 7.04, 8.33], [5.61, 8.01, 3.67], [5.23, 2.6, 2.61]]}}, "density": {"method": "The volume that VASP's r²SCAN+rVV10 gave after the learned potential's quench.", "known_error": "It was 4% from the measured density (root mean square) in 45 oxide glasses and dense films.", "g_per_cm3": 7.37}, "thermal_conductivity": {"method": "Calculated by the harmonic theory of Allen and Feldman, in r²SCAN+rVV10 without spin, by our plane-wave PAW DFT code. That relaxed the cell's atoms again at its volume, to 0.003 eV/Å, and found its force constants by perturbation theory, at 500 eV and Γ. They were interpolated to 4×4×4 wavevectors, with the long-ranged forces of the Born charges. A mode's diffusivity sums its couplings to the others by the heat flux, and we gave that sum's delta function a Gaussian's standard deviation of 1.2 meV, which is four spacings of the lower half of the modes. The modes have Bose–Einstein statistics, and the structure is frozen at every temperature. Anharmonicity, the long free paths of sound waves, any electrons' heat and a film's interfaces are left out.", "known_error": "It usually reads low, and it failed its check on films. For about 55 bulk oxide glasses at room temperature, it gave a median 0.8 of the measured value, and 0.65 to 1.1 for eight in ten. About a quarter of those were measured as diffusivities, which we multiplied by our own heat capacities. For 19 oxide and nitride films the median was 0.8 too, but that range was 0.5 to 1.6, and it predicted the changes between one laboratory's films no better than assuming none. In–Zn and In–Ga–Zn oxides read 0.45 to 0.75, and no oxide of Hf or Zr could be checked. Other temperatures are nearly unchecked, and the cold values can be much lower still, as Si₃N₄'s was at 100 K.", "at_300_k_w_per_m_k": 0.918, "along_x_y_and_z_at_300_k_w_per_m_k": [0.895, 0.921, 0.937], "by_temperature_w_per_m_k": {"100 K": 0.404, "150 K": 0.594, "200 K": 0.74, "250 K": 0.845, "300 K": 0.918, "400 K": 1.01, "500 K": 1.06, "600 K": 1.09}}, "dielectric_response": {"method": "Perturbation theory in r²SCAN+rVV10 by our DFT code, on a shifted 2×2×2 mesh, with the ions' part from the harmonic modes at Γ. One soft mode can dominate that part in a cell.", "known_error": "These weren't themselves checked against measurements. In 356 oxide cells both constants were a median 2% above those of a method in VASP, whose static constant erred by about 25% against measured oxides. That one was 1.6 to 1.8 times too high for five of nine films with much La or Zr, and only 0.4 to 0.6 of the four highest measured constants, those of Nb₂O₅, SrTa₂O₆, LaLuO₃ and a bismuth borate.", "electronic_dielectric_constant": 3.86, "static_dielectric_constant": 18.9, "mean_born_charges_e": {"Hf": 4.71, "Mg": 2.12, "O": -2.28}}, "notes_on_the_results": {"remarks": ["2 of the 6 melts showed Bragg peaks at first, and ended amorphous only when cooled again, faster."]}, "run_times": ["r²SCAN+rVV10 relaxation, perturbation theory with a field and Allen–Feldman sums in our DFT code (101 atoms): 661 s on 16 vCPUs (AMD EPYC)."]}